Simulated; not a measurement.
{"formula": "HfAuGa", "space_group": "F-43m", "property": "lattice thermal conductivity", "of": {"temperature_K": 300}, "method": {"name": "the phonons' Boltzmann equation with three-phonon, four-phonon and isotope scattering, and wave-like tunnelling between branches, on forces from r²SCAN", "program": "The DFT code, phono3py 4.13 and FourPhonon 1.3, with our own scripts for the force constants", "known_error": "In our test of r²SCAN near 300 K on 44 crystals that are bonded in three dimensions, it lay typically 13% above single crystals' measured values and 50% above polycrystals', and one in ten was off by a factor of 2."}, "notes": ["The conductivity is a mean over directions, for the perfect lattice as it is at 0 K, whether or not that survives to this temperature.", "The force constants were fitted to the forces in 78 randomly displaced supercells, with Born charges found by perturbation theory with r²SCAN.", "The strongest bonds set the cubic forces' share, which says little of a loosely held atom.", "The carriers' medians are weighted by the heat that each mode carries, and that of the free path needn't be the product of the other two. These medians follow whichever modes still carry the heat, so more scattering can raise them.", "Branches are counted from the lowest at each wavevector.", "The phonons' mesh has 4,913 wavevectors, and a listed mode's share of the heat is that of all its equivalent wavevectors together. The modes nearest Γ also stand for the longer waves that the mesh misses, so their shares, and those of the lowest frequencies, depend on the mesh.", "Tunnelling between branches is in the conductivity, and is left out of the shares of the heat and of the medians.", "The grains' walls are taken to scatter every phonon.", "The crystal is taken as perfectly ordered, and any mixing of its elements on one kind of site, as in a solid solution, would usually lower the conductivity, and greatly if their masses differ widely.", "Wavevectors q are in the reciprocal axes of the conventional cell.", "The values leave out spin–orbit coupling.", "The remaining notes are on the crystal's structure and ground state.", "In an intermetallic compound, boride, carbide or silicide of a transition metal, the gap in r²SCAN can be too wide as well as too narrow.", "With spin–orbit coupling a gap in r²SCAN is usually too narrow, so it needn't be nearer the real one than the gap without."], "caution": "The crystal's structure or ground state is in some doubt; see the notes after the results.", "structure": {"cell": {"a": 6.225}, "sites": [["Hf", "4a", 0, 0, 0], ["Au", "4c", 0.25, 0.25, 0.25], ["Ga", "4b", 0.5, 0.5, 0.5]], "relaxed_in": "r²SCAN", "starting_structure": "a calculated one from the Alexandria database"}, "values": {"conductivity_W_per_m_K": 17, "isotopically_pure_conductivity_W_per_m_K": 17, "conductivity_in_100_nm_grains_W_per_m_K": 7.4, "frequency_below_which_heat_is_carried_in_100_nm_grains_cm-1": {"50%": 69, "90%": 141}, "percent_of_heat_by_the_lowest_three_branches_in_100_nm_grains": 84, "lattice_thermal_diffusivity_mm2_per_s": 8.4, "isochoric_heat_capacity_MJ_per_m3_K": 1.98, "heat_carriers": {"median_free_path_nm": 110, "median_speed_km_per_s": 2.2, "median_lifetime_ps": 41, "percent_of_heat_capacity_that_carries_half_the_heat": 1.0}, "frequency_below_which_heat_is_carried_cm-1": {"50%": 47, "90%": 101}, "percent_of_heat_by_frequency_cm-1": {"0 to 20": 13, "20 to 40": 30, "40 to 60": 20, "60 to 80": 15, "80 to 100": 11, "100 to 120": 3, "120 to 140": 3, "140 to 160": 4, "over 160": 1}, "percent_of_heat_by_branch": {"1": 28, "2": 28, "3": 36, "4": 3, "5": 1, "6": 3, "7 to 9": 1}, "modes_that_carry_the_most_heat": [{"branch": 3, "at": "q = (1/17, 1/17, 1/17)", "equivalent_wavevectors": 8, "frequency_cm-1": 24, "speed_km_per_s": 4.4, "lifetime_ps": 290, "percent_of_heat": 6.9}, {"branch": 3, "at": "q = (2/17, 0, 0)", "equivalent_wavevectors": 6, "frequency_cm-1": 24, "speed_km_per_s": 3.8, "lifetime_ps": 300, "percent_of_heat": 3.8}, {"branch": 1, "at": "q = (3/17, 1/17, 1/17)", "equivalent_wavevectors": 24, "frequency_cm-1": 22, "speed_km_per_s": 2.3, "lifetime_ps": 250, "percent_of_heat": 3.4}, {"branch": 1, "at": "q = (1/17, 1/17, 1/17)", "equivalent_wavevectors": 8, "frequency_cm-1": 11, "speed_km_per_s": 2.0, "lifetime_ps": 570, "percent_of_heat": 2.7}, {"branch": 2, "at": "q = (1/17, 1/17, 1/17)", "equivalent_wavevectors": 8, "frequency_cm-1": 11, "speed_km_per_s": 2.0, "lifetime_ps": 570, "percent_of_heat": 2.7}, {"branch": 1, "at": "q = (2/17, 0, 0)", "equivalent_wavevectors": 6, "frequency_cm-1": 16, "speed_km_per_s": 2.4, "lifetime_ps": 540, "percent_of_heat": 2.7}, {"branch": 2, "at": "q = (2/17, 0, 0)", "equivalent_wavevectors": 6, "frequency_cm-1": 16, "speed_km_per_s": 2.4, "lifetime_ps": 540, "percent_of_heat": 2.7}, {"branch": 3, "at": "q = (3/17, 1/17, 1/17)", "equivalent_wavevectors": 24, "frequency_cm-1": 43, "speed_km_per_s": 4.0, "lifetime_ps": 62, "percent_of_heat": 2.6}], "heat_capacity_weighted_anharmonic_linewidth_percent_of_frequency": 0.46, "cubic_forces_at_classical_thermal_displacements_percent_of_harmonic": 14, "four_phonon_percent_of_heat_carrying_phonons_scattering": 5, "tunnelling_percent_of_conductivity": 1}, "ground_state": {"method": "r²SCAN", "program": "dft", "energy_above_hull_meV_per_atom": 15, "magnetic_order": "none"}, "notes_on_the_results": {"notes": ["The conductivity would be 6% higher without four-phonon scattering, and 3% lower in the relaxation-time approximation.", "Our own correction for the longest sound waves, which phono3py's mesh samples poorly, gives 11% of the conductivity.", "By the fitted force constants, the lowest optical mode at Γ is 156 cm⁻¹, with 52% of its kinetic energy on Hf, 37% on Ga and 11% on Au; and the lowest mode of the waves that double the cell, at L, is 64 cm⁻¹, moving the atoms mostly across the wavevector, with 54% of its kinetic energy on Au and 39% on Hf. A mode can be low because its atoms are heavy, so these shares needn't show which atom is held most loosely.", "A separate calculation of its harmonic spectrum, by frozen waves, found no imaginary mode at its own wavevectors.", "The remaining notes are on the crystal's structure and ground state.", "The crystal lies 15 meV per atom above another structure of this formula, one from our own calculations in space group P6_3mc."]}, "run_times": {"this_property": ["Drawing of randomly displaced supercells: 1 s on 4 vCPUs (AMD EPYC).", "r²SCAN single point, 74 runs: from 22 s (18 atoms, 18 k-points) to 51 s (24 atoms, 24 k-points) on 4 vCPUs (AMD EPYC), summing to 43 min.", "r²SCAN single point, 8 runs (30 atoms): from 14 s (16 k-points) to 27 s (36 k-points) on 16 vCPUs (AMD EPYC), summing to 2.6 min.", "r²SCAN DFPT permittivity and Born charges with their ground state (3 atoms, 7×7×7 k-mesh, 10×10×10 k-mesh for the density and further k-points of its own for the field's response): 31 s on 4 vCPUs (AMD EPYC).", "phono3py and FourPhonon, phonon Boltzmann transport with three-phonon scattering and randomly sampled four-phonon processes, after a fit of force constants to given forces (3 atoms, 4,913 three-phonon q-points): 93 s on 16 vCPUs (AMD EPYC).", "Together these used 4.0 vCPU-hours."]}}